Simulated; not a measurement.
{"material": "amorphous Hf₈₀Si₂₀ oxide", "family": "amorphous high-κ oxides", "design": {"base": "Hf", "second": "Si", "second_percent": 20, "third": null, "third_percent": 0, "fourth": null, "fourth_percent": 0, "nitrogen": 0}, "nominal_atomic_percent": {"Hf": 26.67, "O": 66.67, "Si": 6.67}, "method": "The learned potential PET-MAD-S 1.6 cooled 6 melts of about 102 atoms (starting temperature 3900 to 4400 K) at 87 to 97 K/ps, with its pressure corrected to DFT's, to 45% of their starting temperature, and then to 300 K in a few ps. r²SCAN+rVV10 then relaxed each glass's atoms and volume at 0 K. Springs kept the hot anions from pairing. So fast a quench leaves more disorder than a real glass has, and the composition may really crystallise or unmix. VASP then calculated the cells in r²SCAN+rVV10 at one k-point, without spin. A cell counts as relaxed if no force is over 0.15 eV/Å. A learned potential proposes how the ions follow a strain or a field, and directions in which it slides are pinned. That can leave one cell's modulus a fifth too high. The moduli are Voigt's averages, an upper bound. Neighbours are counted within 1.32 times the cation's usual distance to its three nearest anions, and their means are over the cations. The mean bond length averages each kind of bond's median. The formation energy is from the elements' crystals and molecules, whose runs had their own cutoff and k-meshes, with no correction. The electrons' responses are plain r²SCAN's. The spectrum is of independent electrons on a finer mesh, with the empty bands raised by HSE06's shift. Tauc's line is fitted where α is 30,000 to 200,000 per cm, and no gap is given where it ends well below the cells' lowest transitions. The index is at 633 nm, from ε∞ in a finite field, with that spectrum's dispersion.", "check_against_measurements": {"summary": "Against measurements on dense films and bulk glasses of oxides and oxynitrides, this method's mean error, and its root-mean-square error in a change, were: density 1% low and 5% (45 cases); Young's modulus 18% low and 21% (29 cases); index 1% high and 3% (34 cases); dielectric constant κ 3% low and 37% (76 cases); Tauc gap 13% low and 23% (31 cases, and 1 with no value). Over amorphous materials of all sorts, they were 1% high and 2% for 50 bond lengths, and 1% high and 13% for 53 coordination numbers. No formation energy or thermal conductivity was compared.", "properties": {"density": {"bar": "met", "least_change_taken_as_resolved": "12%"}, "Young's modulus": {"bar": "missed, with an error in a change of 21% (23% among films), against a bar of 11% and 64% for predicting no change", "least_change_taken_as_resolved": "26%"}, "refractive index": {"bar": "missed, with an error in a change of 4.1% among films, against a bar of 3.5% and 19% for predicting no change", "least_change_taken_as_resolved": "7%"}, "dielectric constant κ": {"bar": "missed, with an error in a change of 37% (45% among films), against a bar of 15% and 90% for predicting no change", "least_change_taken_as_resolved": "57%"}, "Tauc gap": {"bar": "missed, with an error in a change of 23%, against a bar of 9% and 39% for predicting no change", "least_change_taken_as_resolved": "26%"}, "mean bond length": {"bar": "missed, with an error in a change of 2.7% among films, against a bar of 2% and 22% for predicting no change", "least_change_taken_as_resolved": "4%"}, "mean coordination number": {"bar": "missed, with an error in a change of 13% (15% among films), against a bar of 10% and 69% for predicting no change", "least_change_taken_as_resolved": "17%"}}}, "density_g_per_cm3": {"mean": 7.994, "standard_error": 0.081, "cells": 6}, "youngs_modulus_gpa": {"mean": 138.71, "standard_error": 6.92, "cells": 5}, "refractive_index": {"mean": 1.981, "standard_error": 0.007, "cells": 4}, "static_dielectric_constant": {"mean": 15.021, "standard_error": 0.411, "cells": 4}, "tauc_gap_ev": {"mean": 5.737, "standard_error": 0.02, "cells": 4}, "mean_coordination": {"mean": 5.828, "standard_error": 0.077, "cells": 6}, "mean_bond_length_angstrom": {"mean": 2.036, "standard_error": 0.005, "cells": 6}, "formation_energy_ev_per_atom": {"mean": -3.559, "standard_error": 0.006, "cells": 6}, "reuss_lower_bound_on_youngs_modulus_gpa": 130.92, "neighbours": {"Hf": {"O": {"number": 6.272, "median_distance_angstrom": 2.101}}, "O": {"Hf": {"number": 2.502, "median_distance_angstrom": 2.101}, "Si": {"number": 0.411, "median_distance_angstrom": 1.636}}, "Si": {"O": {"number": 4.073, "median_distance_angstrom": 1.636}}}, "spectrum": {"note": "Near and below the gap it includes the defect states that so fast a quench leaves.", "photon_energy_ev": [4.7, 5.2, 5.7, 6.2, 6.7, 7.2, 7.7, 8.2, 8.7], "epsilon_2": [0.0, 0.0, 0.038, 0.287, 1.131, 2.486, 3.732, 4.58, 4.726]}, "notes_on_the_results": {"remarks": ["Cell 5 gave no elastic constants. They came out unstable, which this method's noise can cause.", "HSE06's highest filled and lowest empty levels at Γ, which may be a defect's, lie 5.47, 5.70, 5.41, 5.58 eV apart in the cells. It puts the six levels on each side of the gap 1.13 eV further apart, on average, than r²SCAN does.", "Tauc's line is fitted to the cells' mean r²SCAN spectrum of independent electrons, raised by that much, where α is 30,000 to 200,000 cm⁻¹. α first reaches 10,000 cm⁻¹ at 5.90 eV and 100,000 cm⁻¹ at 6.55 eV.", "The cells' own indices are 1.967, 2.000, 1.985, 1.972, and those cells' mean density is 8.046 g/cm³."]}, "run_times": ["melt and quench on the learned potential PET-MAD-S 1.6, 4 runs (99 to 102 atoms): 4,720 to 8,307 s each on 4 vCPUs (AMD EPYC, Intel Xeon).", "r²SCAN+rVV10 relaxation in VASP, 6 runs (99 to 102 atoms): 295 to 596 s each on 16 vCPUs (AMD EPYC).", "r²SCAN response to a field in VASP, 4 runs (99 to 102 atoms): 1,277 to 1,875 s each on 16 vCPUs (AMD EPYC).", "r²SCAN+rVV10 force constants in VASP, 4 runs (99 to 102 atoms): 483 to 808 s each on 16 vCPUs (AMD EPYC, Intel Xeon).", "r²SCAN+rVV10 elastic constants in VASP, 5 runs (99 to 102 atoms): 859 to 2,600 s each on 16 vCPUs (AMD EPYC, Intel Xeon).", "HSE06 levels in VASP, 4 runs (99 to 102 atoms): 155 to 281 s each on 16 vCPUs (AMD EPYC, Intel Xeon).", "r²SCAN optical spectrum in VASP, 4 runs (99 to 102 atoms): 449 to 771 s each on 16 vCPUs (AMD EPYC, Intel Xeon).", "melt and quench on the learned potential PET-MAD-S 1.6 (with VASP's single points, to correct its pressure), 2 runs (102 atoms): 6,279 to 7,161 s each on 4 vCPUs (AMD EPYC).", "r²SCAN+rVV10 elastic constants in VASP, with no result: 1,302 s on 16 vCPUs (AMD EPYC)."]}